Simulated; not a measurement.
{"formula": "Sc0.75La0.25Pd3", "space_group": "Pm-3m", "property": "random alloy", "of": {"alloy": "Sc1-xLaxPd3", "x": 0.25}, "method": {"name": "r²SCAN on a special quasirandom cell of 64 atoms, at 0 K and without the entropy of mixing", "program": "The DFT code, and icet 4.0 for the arrangement", "known_error": "We have no test on such alloys, and in our tests on eight alloys of two metals, the mixing energy missed the measured or fitted one by 17 meV per atom on average, and by 48 in Cu–Au."}, "notes": ["Neither end member was found to have moments, and the cell was calculated without spin.", "The cell holds only 4 La atoms, so it is a rough stand-in for a random alloy.", "The distances are means over each shared site's 12 nearest atoms."], "structure": {"cell": {"a": 4.033}, "sites": [[{"Sc": 0.75, "La": 0.25}, "1a", 0, 0, 0], ["Pd", "3c", 0, 0.5, 0.5]], "relaxed_in": "r²SCAN", "starting_structure": "one between the relaxed ScPd3 and LaPd3, both begun in the structure of ScPd3, which is a measured one from the Crystallography Open Database"}, "values": {"mixing_energy_meV_per_atom": 7.4, "interaction_parameter_eV_per_shared_site": 0.159, "formation_energy_eV_per_atom": -0.848, "density_g_per_cm3": 9.81, "volume_Å3_per_atom": 16.4, "volume_above_vegards_law_percent": 0.2, "mean_nearest_neighbour_distances_Å": {"Sc–Pd": 2.83, "La–Pd": 2.92}}, "ground_state": {"method": "r²SCAN", "program": "dft", "energy_above_hull_meV_per_atom": 7}, "notes_on_the_results": {"notes": ["The mixing energy takes the end members on the cell's own k-points, and would be 9.0 meV per atom with them on their usual meshes. In our tests on small cells of metals, the k-points left errors of up to 4 meV per atom in the mixing energy.", "The structure is the supercell's average, in ScPd3's symmetry, and the atoms lie up to 0.13 Å from its sites. A learned potential took the relaxation's first steps, and DFT finished it.", "The formation energy is relative to hcp Sc (ferromagnetic in r²SCAN, unlike the real metal; the moments lower that metal by about 40 meV per Sc atom), double hcp La and fcc Pd (ferromagnetic in r²SCAN, unlike the real metal; the moments lower that metal by about 10 meV per Pd atom)."]}, "run_times": {"this_property": ["r²SCAN single point, 4 runs (4 atoms): from 5 s (128 k-points, spin-polarised) to 9 s (500 k-points, spin-polarised, light settings) on 4 vCPUs (AMD EPYC), summing to 24 s.", "r²SCAN relaxation, 2 runs (4 atoms): 7 s (686 k-points, 4 steps) and 13 s (3,456 k-points, 5 steps) on 4 vCPUs (AMD EPYC).", "r²SCAN single point with band energies (4 atoms, 686 k-points, bands at 140 k-points): 8 s on 4 vCPUs (AMD EPYC).", "The learned potential PET-MAD, first guess at the structure, which DFT may not use (4 atoms): 17 s on 4 vCPUs (AMD EPYC).", "r²SCAN single point, 6 runs (4 atoms): from 5 s (500 k-points, light settings) to 8 s (12×12×12 k-mesh) on 4 vCPUs (AMD EPYC), summing to 40 s.", "r²SCAN single point (64 atoms, 108 k-points): 6.2 min on 16 vCPUs (AMD EPYC).", "r²SCAN relaxation, 2 runs (4 atoms, 4 steps): 7 s (500 k-points) and 16 s (2,916 k-points) on 4 vCPUs (AMD EPYC).", "r²SCAN relaxation (64 atoms, 60 k-points, 4 steps): 6.5 min on 16 vCPUs (Intel Xeon).", "r²SCAN single point with band energies (4 atoms, 686 k-points, bands at 118 k-points): 10 s on 4 vCPUs (AMD EPYC).", "The learned potential PET-MAD, relaxations of the shaken end members, with the choice of their supercell (64 atoms): 34 s on 4 vCPUs (AMD EPYC).", "icet and the learned potential PET-MAD, search for a special quasirandom structure, and its relaxation to start DFT from (64 atoms): 36 s on 4 vCPUs (AMD EPYC).", "Together these used 3.6 vCPU-hours.", "Its runs, timed or not, include those on its pure end members."]}}